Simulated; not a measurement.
{"formula": "ThIrBC", "space_group": "P4/nmm", "property": "relaxed structure and formation energy", "method": {"name": "r²SCAN", "program": "our DFT code", "known_error": "On alloys and other crystals with few anions or none in our tests, it missed measured formation enthalpies by 0.05 eV per atom and volumes by 1.5% on average. Its competing phases and elements may have used any of our builds. Put on one zero, their energies agreed within 0.13 meV per atom in nine of ten, but about one magnetic run in fifty ended in another state."}, "notes": ["A learned potential took the relaxation's first steps, and DFT finished it. No distortion of lower symmetry was looked for, except any that an order of spins or orbitals brings, so the crystal may be unstable against one.", "The values with spin–orbit coupling rest on a further run, with no atom moved. All the others leave it out. In our tests on ThN and ThTe, the coupling raised the formation energy by 0.01 eV per atom in our DFT code, but by 0.06 and 0.03 in VASP.", "The hull is built from a list of measured and predicted phases of these elements, in the same method. Most of those were relaxed by a learned potential and then loosely by DFT, which in a few left the potential's cell as it was.", "In our tests the cohesive energies of 22 transition metals missed by 0.4 eV per atom on average, and a compound carries its elements' errors in proportion.", "In our tests the cohesive energies of Th to Cm missed by up to 1 eV per atom.", "The states at the Fermi level are averaged over about 0.1 eV.", "Our list of phases has no other structure of this formula, so none was compared.", "Thorium has no stable isotope, so this crystal is radioactive."], "values": {"formation_energy_eV_per_atom": -0.741, "energy_above_hull_meV_per_atom": 0, "cohesive_energy_eV_per_atom": 7.46, "band_gap_eV": 0.0, "states_at_fermi_level_per_eV_per_atom": 0.23, "unenhanced_sommerfeld_coefficient_mJ_per_K2_per_mol_of_atoms": 0.53, "density_g_per_cm3": 12.88, "volume_Å3_per_atom": 14.4, "magnetic_order": "none", "formation_energy_with_spin_orbit_eV_per_atom": -0.736, "band_gap_with_spin_orbit_eV": 0.0, "states_at_fermi_level_with_spin_orbit_per_eV_per_atom": 0.23, "dimensions_of_bonding": 3, "is_polar": false, "nearest_neighbours_Å": {"B–C": 1.59, "Ir–B": 2.23, "Th–C": 2.48}, "neighbours": {"Th": "5 C (1 at 2.48 and 4 at 2.74 Å), 5 B (4 at 3.08 and 1 at 3.63 Å), 4 Ir at 3.18 Å and 8 Th (4 at 3.80 and 4 at 3.87 Å) [1 more B at 4.06 Å]", "Ir": "4 B at 2.23 Å, 4 Ir at 2.74 Å and 4 Th at 3.18 Å [IrB₄ tetrahedron, angles 104 to 121°]", "B": "1 C at 1.59 Å and 4 Ir at 2.23 Å", "C": "1 B at 1.59 Å and 5 Th (1 at 2.48 and 4 at 2.74 Å)"}, "lowest_mixture_of_other_formulas": [{"formula": "ThIr2B2C", "space_group": "I4/mmm", "share_of_atoms": 0.5, "formation_energy_eV_per_atom": -0.741, "structure_is_by_analogy": true}, {"formula": "Th2B2C3", "space_group": "Pnnm", "share_of_atoms": 0.292, "formation_energy_eV_per_atom": -0.537, "structure_is_from": "OQMD"}, {"formula": "ThIr", "space_group": "Cmcm", "share_of_atoms": 0.167, "formation_energy_eV_per_atom": -1.089, "structure_is_from": "the Materials Project"}, {"formula": "C", "share_of_atoms": 0.042}], "energy_above_that_mixture_meV_per_atom": -32}, "structure": {"origin_choice": 2, "cell": {"a": 3.869, "c": 7.696}, "sites": [["Th", "2c", 0.25, 0.25, 0.3283], ["Ir", "2a", 0.75, 0.25, 0], ["B", "2c", 0.25, 0.25, 0.8564], ["C", "2c", 0.25, 0.25, 0.65]], "relaxed_in": "r²SCAN", "before_relaxation": {"source": "a calculated one from the Open Quantum Materials Database", "space_group": "P4/nmm", "origin_choice": 2, "cell": {"a": 3.873, "c": 7.721}, "sites": [["Th", "2c", 0.25, 0.25, 0.3293], ["Ir", "2a", 0.75, 0.25, 0], ["B", "2c", 0.25, 0.25, 0.8546], ["C", "2c", 0.25, 0.25, 0.6493]]}}, "notes_on_the_results": {"notes": ["Through its 5 C, Th shares edges with 8 Th, and corners with 4 Th (Th–C–Th 173°). That count leaves out Ir and B.", "The formation energy is relative to fcc Th, fcc Ir, α-rhombohedral B and graphite.", "The relaxed crystal is itself among the listed phases, one from OQMD.", "No lower state came from starting with parallel spins.", "Its electrons could fill whole bands, but these overlap the next by at least 0.71 eV."]}, "run_times": {"relaxation_and_ground_state": ["The learned potential PET-MAD, first guess at the structure, which DFT may not use (8 atoms): 11 s on 4 vCPUs (AMD EPYC).", "Our DFT code, r²SCAN single point, 5 runs (8 atoms): from 9 s (72 k-points, spin-polarised) to 22 s (810 k-points) on 4 vCPUs (Intel Xeon), summing to 73 s.", "Our DFT code, r²SCAN relaxation (8 atoms, 384 k-points, 6 steps): 29 s on 4 vCPUs (Intel Xeon).", "Our DFT code, r²SCAN single point with band energies (8 atoms, 384 k-points, bands at 175 k-points): 20 s on 4 vCPUs (Intel Xeon).", "Our DFT code, r²SCAN single point with density of states (8 atoms, 216 k-points, 1,728-point k-mesh for the density of states): 13 s on 4 vCPUs (Intel Xeon).", "Our DFT code, r²SCAN+SOC single point with density of states (8 atoms, 216 k-points, 1,728-point k-mesh for the density of states): 14 s on 16 vCPUs (Intel Xeon).", "Together these used 13 vCPU-minutes."]}}